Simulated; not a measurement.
{"formula": "Y5Au4Al", "space_group": "P4/mmm", "property": "plasma frequency and Fermi velocity", "method": {"name": "r²SCAN", "program": "The DFT code and BoltzTraP2 26.3.1", "known_error": "In our tests on 28 metals, its plasma frequencies missed the measured ones by 13% in the median and were mostly too high, most of all in the magnets Fe and FeSn, at 1.7 and 2.6 times the measured."}, "notes": ["BoltzTraP2 interpolated the bands from 255 irreducible k-points. The sums over the Fermi surface are at 300 K, without spin–orbit coupling. The plasma frequency is Drude's, unscreened. All electrons are taken to have one mean free path λ, which isn't calculated. Correlations that make electrons heavier are left out."], "values": {"plasma_frequency_eV": 4.19, "rms_fermi_velocity_1e5_m_per_s": 5.41, "resistivity_times_mean_free_path_1e-16_ohm_m2": 16.1, "lowest_plasma_frequency_eV": 3.33, "highest_plasma_frequency_eV": 4.56, "resistivity_times_mean_free_path_along_best_axis_1e-16_ohm_m2": 14.2, "resistivity_times_mean_free_path_along_worst_axis_1e-16_ohm_m2": 22.4}, "structure": {"cell": {"a": 3.586, "c": 18.014}, "sites": [["Y", "1a", 0, 0, 0], ["Y", "2g", 0, 0, 0.1989], ["Y", "2g", 0, 0, 0.3973], ["Au", "2h", 0.5, 0.5, 0.0985], ["Au", "2h", 0.5, 0.5, 0.3012], ["Al", "1d", 0.5, 0.5, 0.5]], "relaxed_in": "r²SCAN", "starting_structure": "a calculated one from the Alexandria database"}, "ground_state": {"method": "r²SCAN", "program": "dft", "energy_above_hull_meV_per_atom": 44, "magnetic_order": "none"}, "notes_on_the_results": {"notes": ["The plasma frequency is 4.56 eV in the ab plane and 3.33 along c, with a root mean square of 4.19. On their own k-mesh, these sums have 0.53 states per eV and atom at the Fermi level.", "The resistivity times λ is 14.2 × 10⁻¹⁶ Ω m² in the ab plane and 22.4 along c, with a harmonic mean of 16.1."]}, "run_times": {"this_property": ["r²SCAN single point with band energies (10 atoms, 256 k-points, bands at 45 k-points): 21 s on 4 vCPUs (AMD EPYC).", "r²SCAN single point with band energies, 4 runs (10 atoms, 256 k-points): from 12 s (bands at 108 k-points) to 18 s (bands at 320 k-points) on 16 vCPUs (AMD EPYC), summing to 64 s.", "BoltzTraP2, band interpolation and Boltzmann transport, 3 runs (10 atoms, 9 bands): from 6 s (45 irreducible k-points) to 7 s (255 irreducible k-points) on 4 vCPUs (AMD EPYC), summing to 19 s.", "Together these used 20 vCPU-minutes."]}}